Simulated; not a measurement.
{"formula": "MgMn6Nb4O18", "space_group": "P3", "property": "Bader charges", "method": {"name": "r²SCAN+U (U = 1.7 eV on Mn), with Bader's analysis of the density", "program": "our DFT code", "known_error": "In our tests on over 100 crystals, our DFT code's and VASP's mean charges of an element differed by 0.01 e in the median, and by about 0.3 e at most, in perchlorates, where our DFT code's match a calculation with all the electrons."}, "notes": ["Sites are numbered by element in the order of the structure's list, and are given only where an element's atoms differ by 0.05 e or more.", "A Bader charge is not an oxidation state: in a salt it's usually smaller, and in an alloy it also counts how the atoms share the space.", "Our own script averages the atoms' charges, and gives any maximum of the density on a bond between two like atoms of a non-metal or metalloid to those atoms.", "The remaining notes are on the crystal's structure and ground state.", "In our tests on oxides of divalent Mn or Ni, the gap in r²SCAN with a U was mostly too narrow, by up to 1.8 eV.", "r²SCAN+U can choose the wrong magnetic order, or give one to a crystal that really has none."], "caution": "The crystal's structure or ground state is in some doubt; see the notes after the results.", "structure": {"cell": {"a": 5.22, "c": 14.438}, "sites": [["Mg", "1a", 0, 0, 0.0011], ["Mn", "1a", 0, 0, 0.2089], ["Mn", "1a", 0, 0, 0.6962], ["Mn", "1b", "1/3", "2/3", 0.1624], ["Mn", "1b", "1/3", "2/3", 0.3709], ["Mn", "1b", "1/3", "2/3", 0.6741], ["Mn", "1b", "1/3", "2/3", 0.8871], ["Nb", "1c", "2/3", "1/3", 0.0438], ["Nb", "1c", "2/3", "1/3", 0.338], ["Nb", "1c", "2/3", "1/3", 0.5506], ["Nb", "1c", "2/3", "1/3", 0.833], ["O", "3d", 0.0044, 0.6483, 0.7791], ["O", "3d", 0.0273, 0.3773, 0.2794], ["O", "3d", 0.3219, 0.2949, 0.1052], ["O", "3d", 0.3464, 0.0283, 0.6093], ["O", "3d", 0.3747, 0.0543, 0.9441], ["O", "3d", 0.422, 0.4076, 0.4318]], "relaxed_in": "r²SCAN+U (U = 1.7 eV on Mn)", "starting_structure": "a calculated one from the Materials Project"}, "values": {"mean_charges_e": {"Mg": 1.76, "Mn": 1.65, "Nb": 2.8, "O": -1.27}, "charges_of_unlike_sites_e": {"Mn1": 1.58, "Mn2": 1.6, "Mn3": 1.57, "Mn4": 1.99, "Mn5": 1.58, "Mn6": 1.54, "Nb1": 2.83, "Nb2": 2.81, "Nb3": 2.78, "Nb4": 2.79, "O1": -1.27, "O2": -1.26, "O3": -1.35, "O4": -1.21, "O5": -1.4, "O6": -1.12}, "mean_basin_volumes_Å3": {"Mg": 4.7, "Mn": 9.3, "Nb": 9.4, "O": 13.5}}, "ground_state": {"method": "r²SCAN+U", "program": "our DFT code", "energy_above_hull_meV_per_atom": 71, "magnetic_order": "ferrimagnetic", "kind_of_order_is_decided_in_this_method": false}, "notes_on_the_results": {"notes": ["The remaining notes are on the crystal's structure and ground state.", "The magnetic order is undecided, since the lowest states are too close to rank with confidence."]}, "run_times": {"this_property": ["Our DFT code, r²SCAN+U single point with Bader charges (29 atoms, 150 k-points, spin-polarised): 2.3 min on 16 vCPUs (AMD EPYC)."]}}